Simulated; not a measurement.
{"formula": "SnCl4", "space_group": "P2_1/c", "property": "effective masses", "method": {"name": "r²SCAN+rVV10 without spin–orbit coupling or phonons, as the bare bands' conductivity masses, averaged over each edge's carriers at 300 K", "program": "The DFT code and BoltzTraP2 26.3.1"}, "notes": ["A carrier's mass is the harmonic mean over directions.", "The distance to the next band is the least at one k-point, among the states within 0.1 eV of the edge.", "The remaining notes are on the crystal's structure and ground state.", "In a crystal of molecules, the gap in r²SCAN+rVV10 was typically 35 to 45% narrower than by G₀W₀ in our tests."], "caution": "Some of these results are doubtful; see the notes after them.", "structure": {"cell": {"a": 9.62, "b": 6.519, "c": 9.727, "beta": 102.24}, "sites": [["Sn", "4e", 0.2479, 0.0807, 0.3733], ["Cl", "4e", 0.058, 0.077, 0.1842], ["Cl", "4e", 0.1878, 0.5871, 0.0601], ["Cl", "4e", 0.3128, 0.0873, 0.9346], ["Cl", "4e", 0.436, 0.5861, 0.8104]], "relaxed_in": "r²SCAN+rVV10", "starting_structure": "a calculated one from the Materials Project"}, "values": {"electron_mass_mₑ": 0.9, "electron_masses_by_direction_mₑ": {"at 2° from [101]": 0.77, "along [10−1]": 0.96, "along b": 1.0}, "electron_density_of_states_mass_mₑ": 0.84, "effective_density_of_conduction_states_at_300_K_per_cm3": 1.9e+19, "conduction_bottom_at": "Γ", "distance_to_the_next_conduction_band_eV": 0.4, "hole_mass_mₑ": 6.6, "hole_masses_by_direction_mₑ": {"at 11° from [101]": 3.6, "along b": 9.4, "at 10° from [10−1]": 14}, "hole_density_of_states_mass_mₑ": 7.1, "effective_density_of_valence_states_at_300_K_per_cm3": 4.8e+20, "valence_top_at": "Γ", "distance_to_the_next_valence_band_eV": 0.0}, "ground_state": {"method": "r²SCAN+rVV10", "program": "dft", "energy_above_hull_meV_per_atom": 0, "magnetic_order": "none"}, "notes_on_the_results": {"notes": ["A check of the slopes at some points suggests that the interpolation makes the holes about 11% too heavy."], "on_the_method": {"known_error": "We have no test on crystals of molecules or on bands as narrow as its holes', whose masses depend strongly on the functional, and whose real carriers often hop as small polarons."}}, "run_times": {"this_property": ["r²SCAN+rVV10 single point with band energies, 5 runs (20 atoms, 18 k-points): from 10 s (bands at 33 k-points) to 37 s (bands at 320 k-points) on 16 vCPUs (AMD EPYC), summing to 2.0 min.", "BoltzTraP2, band interpolation and Boltzmann transport (20 atoms, 19 bands, 364 irreducible k-points): 8 s on 4 vCPUs (AMD EPYC).", "Together these used 32 vCPU-minutes."]}}